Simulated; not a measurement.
{"formula": "AgGa11Sn", "space_group": "C2/m", "property": "relaxed structure and formation energy", "method": {"name": "r²SCAN", "program": "dft", "known_error": "On alloys and other crystals with few anions or none in our tests, it missed measured formation enthalpies by 0.05 eV per atom and volumes by 1.5% on average. Its competing phases and elements may have used any of our builds. Put on one zero, their energies agreed within 0.13 meV per atom in nine of ten, but about one magnetic run in fifty ended in another state."}, "notes": ["DFT took every step of the relaxation. No distortion of lower symmetry was looked for, except any that an order of spins or orbitals brings, so the crystal may be unstable against one.", "The values with spin–orbit coupling rest on a further run, with no atom moved. All the others leave it out.", "The hull is built from a list of measured and predicted phases of these elements, in the same method. Most of those were relaxed by a learned potential and then loosely by DFT, which in a few left the potential's cell as it was.", "In our tests the cohesive energies of 22 transition metals missed by 0.4 eV per atom on average, and a compound carries its elements' errors in proportion.", "The states at the Fermi level are averaged over about 0.1 eV.", "A label such as Ga1 counts that element's sites, in the structure's order.", "The formation energy is relative to fcc Ag, α-Ga and grey Sn.", "Our list of phases has no other structure of this formula, so none was compared.", "r²SCAN puts grey tin, the reference for Sn, about 0.1 eV per atom too far below white tin, the metal (against the real difference in Mehl et al., arXiv:2010.07168). So a metal's formation energy can be about 0.1 eV too high for each Sn atom, as our fit to measured intermetallics also finds, with a wide scatter. That changes its energy above the hull only where elemental Sn is a competing phase."], "structure": {"cell": {"a": 5.176, "b": 16.136, "c": 6.144, "beta": 100.24}, "sites": [["Ag", "2a", 0, 0, 0], ["Ga", "2b", 0, 0.5, 0], ["Ga", "4f", 0.25, 0.25, 0.5], ["Ga", "8j", 0.1535, 0.1075, 0.6983], ["Ga", "8j", 0.208, 0.3292, 0.8813], ["Sn", "2d", 0, 0.5, 0.5]], "relaxed_in": "r²SCAN", "before_relaxation": {"source": "a calculated one from the Alexandria database", "space_group": "C2/m", "cell": {"a": 5.263, "b": 15.749, "c": 6.474, "beta": 102.59}, "sites": [["Ag", "2a", 0, 0, 0], ["Ga", "2b", 0, 0.5, 0], ["Ga", "4f", 0.25, 0.25, 0.5], ["Ga", "8j", 0.1369, 0.1053, 0.7025], ["Ga", "8j", 0.1966, 0.3273, 0.8728], ["Sn", "2d", 0, 0.5, 0.5]]}}, "values": {"formation_energy_eV_per_atom": 0.174, "energy_above_hull_meV_per_atom": 175, "cohesive_energy_eV_per_atom": 2.7, "band_gap_eV": 0.0, "states_at_fermi_level_per_eV_per_atom": 0.36, "unenhanced_sommerfeld_coefficient_mJ_per_K2_per_mol_of_atoms": 0.85, "density_g_per_cm3": 6.53, "volume_Å3_per_atom": 19.42, "magnetic_order": "none", "formation_energy_with_spin_orbit_eV_per_atom": 0.174, "band_gap_with_spin_orbit_eV": 0.0, "states_at_fermi_level_with_spin_orbit_per_eV_per_atom": 0.36, "dimensions_of_bonding": 3, "is_polar": false, "nearest_neighbours_Å": {"Ag–Ga": 2.59, "Ga–Ga": 2.59, "Ga–Sn": 2.91}, "neighbours": {"Ag": "10 Ga (2 at 2.59, 4 at 2.76 and 4 at 3.17 Å) and 2 Sn at 3.65 Å [distorted icosahedron]", "Ga1": "2 Ag at 2.59 Å (180° apart), 8 Ga (4 at 2.91 and 4 at 3.09 Å) and 2 Sn at 3.07 Å [distorted icosahedron]", "Ga2": "10 Ga (6 at 2.59 to 2.71 and 4 at 3.20 to 3.28 Å)", "Ga3": "6 Ga at 2.66 to 3.07 Å, 1 Ag at 2.76 Å and 1 Sn at 2.91 Å", "Ga4": "9 Ga at 2.71 to 3.28 Å and 1 Ag at 3.17 Å", "Sn": "6 Ga (4 at 2.91 and 2 at 3.07 Å) and 2 Ag at 3.65 Å"}, "lowest_mixture_of_other_formulas": [{"formula": "Ga", "share_of_atoms": 0.821}, {"formula": "Ag3Ga", "space_group": "R3", "share_of_atoms": 0.103, "formation_energy_eV_per_atom": -0.014, "structure_is_by_analogy": true}, {"formula": "Sn", "share_of_atoms": 0.077}], "energy_above_that_mixture_meV_per_atom": 175}, "notes_on_the_results": {"notes": ["No moments survive from a start with parallel spins."]}, "run_times": {"relaxation_and_ground_state": ["The learned potential PET-MAD, first guess at the structure, which DFT may not use (13 atoms): 11 s on 4 vCPUs (AMD EPYC).", "r²SCAN single point, 4 runs (13 atoms): from 19 s (160 k-points, light settings) to 21 s (40 k-points, spin-polarised) on 4 vCPUs (Intel Xeon), summing to 80 s.", "r²SCAN single point, 4 runs (13 atoms): from 6 s (160 k-points, spin-polarised, light settings) to 21 s (375 k-points) on 16 vCPUs, summing to 43 s.", "r²SCAN relaxation, 6 runs (13 atoms): from 13 s (60 k-points, 6 steps) to 75 s (375 k-points, 10 steps) on 16 vCPUs, summing to 2.9 min.", "r²SCAN single point with band energies (13 atoms, 216 k-points, bands at 257 k-points): 12 s on 16 vCPUs (AMD EPYC).", "r²SCAN single point with density of states (13 atoms, 80 k-points, 640-point k-mesh for the density of states): 8 s on 16 vCPUs (AMD EPYC).", "r²SCAN+SOC single point with density of states (13 atoms, 80 k-points, 640-point k-mesh for the density of states): 78 s on 16 vCPUs (Intel Xeon).", "Together these used 91 vCPU-minutes."]}}